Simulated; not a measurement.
{"formula": "TiV2Re3", "space_group": "P4/mmm", "property": "plasma frequency and Fermi velocity", "method": {"name": "r²SCAN", "program": "The DFT code and BoltzTraP2 26.3.1", "known_error": "In our tests on 28 metals, its plasma frequencies missed the measured ones by 13% in the median and were mostly too high, most of all in the magnets Fe and FeSn, at 1.7 and 2.6 times the measured."}, "notes": ["BoltzTraP2 interpolated the bands from 1416 irreducible k-points. The sums over the Fermi surface are at 300 K, without spin–orbit coupling. The plasma frequency is Drude's, unscreened. All electrons are taken to have one mean free path λ, which isn't calculated. Correlations that make electrons heavier are left out."], "structure": {"cell": {"a": 3.044, "c": 9.18}, "sites": [["Ti", "1a", 0, 0, 0], ["V", "2g", 0, 0, 0.335], ["Re", "1d", 0.5, 0.5, 0.5], ["Re", "2h", 0.5, 0.5, 0.1746]], "relaxed_in": "r²SCAN", "starting_structure": "a calculated one from the Open Quantum Materials Database"}, "values": {"plasma_frequency_eV": 5.75, "rms_fermi_velocity_1e5_m_per_s": 6.22, "resistivity_times_mean_free_path_1e-16_ohm_m2": 9.9, "lowest_plasma_frequency_eV": 5.39, "highest_plasma_frequency_eV": 5.92, "resistivity_times_mean_free_path_along_best_axis_1e-16_ohm_m2": 9.56, "resistivity_times_mean_free_path_along_worst_axis_1e-16_ohm_m2": 10.7}, "ground_state": {"method": "r²SCAN", "program": "dft", "energy_above_hull_meV_per_atom": 0, "magnetic_order": "none"}, "notes_on_the_results": {"notes": ["The plasma frequency is 5.92 eV in the ab plane and 5.39 along c, with a root mean square of 5.75. On their own k-mesh, these sums have 0.46 states per eV and atom at the Fermi level.", "The resistivity times λ is 9.56 × 10⁻¹⁶ Ω m² in the ab plane and 10.7 along c, with a harmonic mean of 9.90."]}, "run_times": {"this_property": ["r²SCAN single point with band energies, 5 runs (6 atoms, 486 k-points): from 11 s (bands at 98 k-points) to 37 s (bands at 320 k-points) on 4 vCPUs (Intel Xeon), summing to 1.9 min.", "r²SCAN single point with band energies, 2 runs (6 atoms, 486 k-points): 11 s (bands at 528 k-points) and 15 s (bands at 1,416 k-points) on 16 vCPUs (Intel Xeon).", "BoltzTraP2, band interpolation and Boltzmann transport, 4 runs (6 atoms, 6 bands): from 6 s (98 irreducible k-points) to 32 s (1,416 irreducible k-points) on 4 vCPUs (AMD EPYC), summing to 53 s.", "Together these used 18 vCPU-minutes."]}}